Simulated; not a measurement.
{"formula": "K2Zn3SnP4", "space_group": "Cm", "property": "effective masses", "method": {"name": "r²SCAN without spin–orbit coupling or phonons, as the bare bands' conductivity masses, averaged over each edge's carriers at 300 K", "program": "The DFT code and BoltzTraP2 26.3.1"}, "notes": ["A carrier's mass is the harmonic mean over directions.", "The distance to the next band is the least at one k-point, among the states within 0.1 eV of the edge."], "caution": "Some of these results are doubtful; see the notes after them.", "values": {"electron_mass_mₑ": 0.18, "electron_masses_by_direction_mₑ": {"along b": 0.11, "at 2° from c": 0.14, "at 2° from the normal to the bc plane": 2.1}, "electron_density_of_states_mass_mₑ": 0.27, "effective_density_of_conduction_states_at_300_K_per_cm3": 3.6e+18, "conduction_bottom_at": "Γ", "distance_to_the_next_conduction_band_eV": 1.27, "hole_mass_mₑ": 0.44, "hole_masses_by_direction_mₑ": {"along b": 0.19, "at 6° from c": 0.77, "at 6° from the normal to the bc plane": 4.3}, "hole_density_of_states_mass_mₑ": 0.77, "effective_density_of_valence_states_at_300_K_per_cm3": 1.7e+19, "valence_top_at": "Γ", "distance_to_the_next_valence_band_eV": 0.05}, "structure": {"cell": {"a": 17.607, "b": 4.052, "c": 7.01, "beta": 113.31}, "sites": [["K", "2a", 0, 0, 0], ["K", "2a", 0.4927, 0, 0.5], ["Zn", "2a", 0.1599, 0, 0.82], ["Zn", "2a", 0.2923, 0, 0.6175], ["Zn", "2a", 0.6685, 0, 0.3533], ["Sn", "2a", 0.804, 0, 0.1464], ["P", "2a", 0.1373, 0, 0.4731], ["P", "2a", 0.3543, 0, 0.0051], ["P", "2a", 0.6469, 0, 0.9861], ["P", "2a", 0.8482, 0, 0.5329]], "relaxed_in": "r²SCAN", "starting_structure": "a calculated one, made by putting other elements into a structure from the Materials Project or the Crystallography Open Database and relaxing it with the learned potential PET-OMat"}, "ground_state": {"method": "r²SCAN", "program": "dft", "energy_above_hull_meV_per_atom": 10, "magnetic_order": "none"}, "notes_on_the_results": {"notes": ["The gap of these bands, 0.46 eV, is well under HSE06's with spin–orbit coupling, 0.88, so a light band's mass is probably too light.", "The remaining notes are on the crystal's structure and ground state.", "In r²SCAN, a gap as narrow as this crystal's is often half the real one, or less."], "on_the_method": {"known_error": "These bands' gap is far from HSE06's, which our tests don't cover, and a light band's mass can then be off by a factor of two or more."}}, "run_times": {"this_property": ["r²SCAN single point with band energies, 6 runs (10 atoms, 135 k-points): from 8 s (bands at 170 k-points) to 26 s (bands at 260 k-points) on 16 vCPUs, summing to 90 s.", "BoltzTraP2, band interpolation and Boltzmann transport (10 atoms, 3 bands, 607 irreducible k-points): 28 s on 4 vCPUs (AMD EPYC).", "Together these used 26 vCPU-minutes."]}}